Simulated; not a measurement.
{"formula": "Eu2AgTe4", "space_group": "P-4m2", "property": "band gap", "method": {"name": "HSE06, without phonons or spin–orbit coupling", "program": "dft", "known_error": "In our tests HSE06 left no gap in two magnets that are measured to have one of about 1 eV or more."}, "notes": ["The calculation keeps the crystal's symmetry, so it could miss a gap that needs orbitals or charges to order, or atoms to pair.", "The remaining notes are on the crystal's structure and ground state.", "r²SCAN puts Eu's filled 4f levels too high, which narrows the gap of a compound of divalent Eu or closes it, and its volume can be 5% too small."], "caution": "The crystal's structure or ground state is in some doubt; see the notes after the results.", "values": {"band_gap_eV": 0.0}, "structure": {"cell": {"a": 4.458, "c": 10.46}, "sites": [["Ag", "1a", 0, 0, 0], ["Eu", "2g", 0, 0.5, 0.2538], ["Te", "1c", 0.5, 0.5, 0.5], ["Te", "1d", 0, 0, 0.5], ["Te", "2g", 0, 0.5, 0.839]], "relaxed_in": "r²SCAN+rVV10", "starting_structure": "a calculated one, made by putting other elements into a structure from the Materials Project or the Crystallography Open Database and relaxing it with the learned potential PET-OMat"}, "ground_state": {"method": "r²SCAN+rVV10", "program": "dft", "energy_above_hull_meV_per_atom": 0, "band_gap_eV": 0.0, "band_gap_with_spin_orbit_eV": 0.0, "magnetic_order": "ferromagnetic"}, "notes_on_the_results": {"notes": ["Neither spin has a gap at the Fermi level in HSE06.", "The remaining notes are on the crystal's structure and ground state.", "r²SCAN+rVV10 can choose the wrong magnetic order in a metal."]}, "run_times": {"this_property": ["HSE06 single point with band energies, 2 runs (7 atoms, 72 k-points, bands at 5 k-points, spin-polarised): 59 to 81 s each on 16 vCPUs (Intel Xeon).", "PBEsol+U single point, 2 runs (7 atoms, 16 k-points, spin-polarised): 8 to 11 s each on 4 vCPUs (Intel Xeon).", "PBEsol+U search for the lowest filling of the orbitals (7 atoms, 16 k-points, spin-polarised, light settings): 10 s on 4 vCPUs (Intel Xeon).", "Together these used 39 vCPU-minutes."]}}